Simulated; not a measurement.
{"guest": "H", "face": "NiSi₂(111)", "about": "H in place of Si, from the face inwards. That bears on whether it gathers at the face of a growing film of NiSi2, or is buried in it. The face was cut from the crystal with a = 5.44 Å, with Si outermost.", "method": "Plane-wave PAW DFT in VASP 6.6.1, with its usual datasets at 450 eV. rev-vdW-DF2 made the structures, from the proposals of the learned potential PET-MAD. RPBE, BEEF-vdW and r²SCAN+rVV10 are single points on those, with all lengths scaled to each one's own lattice. The face is an ideal one, in a small cell with no other defect, and energies are electronic unless they say otherwise. The slab is Ni16Si32, 10.9 Å thick with its lowest 16 atoms held, in a cell of 0.51 nm² by 24.5 Å. Its k-mesh is 3×3 for structures and 5×5 for energies, which are extrapolated from a Gaussian smearing of 0.2 eV, and have a dipole correction. The slab's runs have no spin, and each state was tested for a magnet from one start in rev-vdW-DF2. Against rev-vdW-DF2's, lengths are +0.8% in RPBE, +0.3% in BEEF-vdW, -1.0% in r²SCAN+rVV10. The guest is counted from ½ H2, in the gas, and the atom that it replaces from solid Si, which needn't be in equilibrium with this compound.", "search": "One Si atom was replaced in each of 4 of its planes. At each site, PET-MAD relaxed 32 starts up to 1.5 Å off the site, and DFT the lowest one or two that stayed within 2.4 Å of it and left the other atoms on theirs. Any structure in which whole planes of the film had slid was set aside, even if lower, since these values are for the unfaulted film. The guest may be lower between the atoms, on top of the face, or where a neighbour has filled the site, none of which is sought here, and nor is any barrier.", "known_errors": ["Our check against measurements, mostly quoted ones, had only lone atoms in pure metals, with no halogen and only two on a lattice site. It added the interstitials' zero-point energies. For the deepest H's energy against the enthalpy of solution in the bulk, in 14 cases (H), rev-vdW-DF2 was off by a mean 0.11 eV (24% of their mean size), and by 21% in the changes between them, which met our mark. The first figure is 42% in RPBE, 52% in BEEF-vdW and 23% in r²SCAN+rVV10. For the face's state against the deepest, beside the enthalpy of segregation, in 15 cases (C, S, Si and H), rev-vdW-DF2 was off by a mean 0.29 eV (23% of their mean size), and by 56% in the changes between them, which missed our mark. The first figure is 25% in RPBE, 25% in BEEF-vdW and 30% in r²SCAN+rVV10. Those on a lattice site were off by 0.70 eV (50%) and 0.75 eV (79%), against measurements that we had marked beforehand as weak.", "In random samples, the differences between a case's states and tops moved by a mean 0.01 eV (1% of their mean size) and at most 0.10 eV, in 174 cases, with two more k-points each way in rev-vdW-DF2. Lone atoms' formation energies then moved by a mean 0.01 eV (1% of their mean size) and at most 0.14 eV, in 171 cases. The Bader charges' grid wasn't tested.", "Our DFT code, a second code with its own datasets, differed on the energies between states and tops by a mean 0.02 eV (1% of their mean size) and at most 0.14 eV, in 122 cases, and in r²SCAN+rVV10 by a mean 0.02 eV (1% of their mean size) and at most 0.15 eV, in 122 cases. It didn't repeat the formation energies.", "On lattice sites, a larger slab moved those differences in rev-vdW-DF2 by a mean 0.11 eV (13% of their mean size) and at most 0.53 eV, in 18 cases, and the formation energies by a mean 0.09 eV (5% of their mean size) and at most 0.59 eV, in 20 cases.", "Between the atoms, a larger slab moved those differences in rev-vdW-DF2 by a mean 0.08 eV (4% of their mean size) and at most 0.37 eV, in 9 cases, and the formation energies by a mean 0.05 eV (4% of their mean size) and at most 0.20 eV, in 9 cases.", "With three times the starts, on the same potential, 1 of 119 states and 1 of 15 tops were new or over 0.05 eV lower."], "sites": [{"site_under_the_outermost_atoms_Å": 0.0, "the_guest_lies": "at the side of the vacancy, whose own cost these energies include", "formation_energy_eV": {"rev-vdW-DF2": 0.92, "RPBE": 0.93, "BEEF-vdW": 0.96, "r²SCAN+rVV10": 0.95, "range": "0.04 eV, 4% of their mean size", "signs": "agree"}, "energy_over_that_at_4.6_Å_eV": {"rev-vdW-DF2": -0.13, "RPBE": -0.2, "BEEF-vdW": -0.21, "r²SCAN+rVV10": -0.12, "range": "0.09 eV, 55% of their mean size", "signs": "agree"}, "in_rev-vdW-DF2": {"move_off_the_site_Å": 1.06, "height_over_the_clean_face's_outermost_atoms_Å": -0.29, "nearest_neighbours_Å": {"Ni": [1.62], "Si": [1.73]}, "bader_charge_e": -0.35, "largest_move_of_a_film_atom_Å": 0.11, "it_and_its_neighbours_Å": "H 0.00 0.00 -0.29; Ni -0.93 1.25 -0.75; Si -0.91 -0.99 -1.39"}}, {"site_under_the_outermost_atoms_Å": 1.4, "the_guest_lies": "at the side of the vacancy, whose own cost these energies include", "formation_energy_eV": {"rev-vdW-DF2": 1.45, "RPBE": 1.56, "BEEF-vdW": 1.57, "r²SCAN+rVV10": 1.55, "range": "0.12 eV, 8% of their mean size", "signs": "agree"}, "energy_over_that_at_4.6_Å_eV": {"rev-vdW-DF2": 0.4, "RPBE": 0.42, "BEEF-vdW": 0.4, "r²SCAN+rVV10": 0.48, "range": "0.08 eV, 19% of their mean size", "signs": "agree"}, "in_rev-vdW-DF2": {"move_off_the_site_Å": 1.09, "height_over_the_clean_face's_outermost_atoms_Å": -0.91, "nearest_neighbours_Å": {"Ni": [1.62], "Si": [1.71]}, "bader_charge_e": -0.34, "largest_move_of_a_film_atom_Å": 0.19, "it_and_its_neighbours_Å": "H 0.00 0.00 -0.91; Ni 0.60 1.49 -0.72; Si -1.35 0.40 0.06"}}, {"site_under_the_outermost_atoms_Å": 3.0, "the_guest_lies": "at the side of the vacancy, whose own cost these energies include", "formation_energy_eV": {"rev-vdW-DF2": 1.01, "RPBE": 1.08, "BEEF-vdW": 1.11, "r²SCAN+rVV10": 1.0, "range": "0.11 eV, 10% of their mean size", "signs": "agree"}, "energy_over_that_at_4.6_Å_eV": {"rev-vdW-DF2": -0.04, "RPBE": -0.05, "BEEF-vdW": -0.06, "r²SCAN+rVV10": -0.07, "range": "0.03 eV, of values near zero", "signs": "agree"}, "in_rev-vdW-DF2": {"move_off_the_site_Å": 1.13, "height_over_the_clean_face's_outermost_atoms_Å": -2.76, "nearest_neighbours_Å": {"Ni": [1.58], "Si": [1.71]}, "bader_charge_e": -0.35, "largest_move_of_a_film_atom_Å": 0.14, "it_and_its_neighbours_Å": "H 0.00 0.00 -2.76; Ni -1.01 0.58 -3.84; Si -0.94 0.54 -1.43"}}, {"site_under_the_outermost_atoms_Å": 4.6, "the_guest_lies": "at the side of the vacancy, whose own cost these energies include", "formation_energy_eV": {"rev-vdW-DF2": 1.05, "RPBE": 1.14, "BEEF-vdW": 1.17, "r²SCAN+rVV10": 1.07, "range": "0.12 eV, 11% of their mean size", "signs": "agree"}, "in_rev-vdW-DF2": {"move_off_the_site_Å": 1.06, "height_over_the_clean_face's_outermost_atoms_Å": -4.0, "nearest_neighbours_Å": {"Ni": [1.59], "Si": [1.71]}, "bader_charge_e": -0.34, "largest_move_of_a_film_atom_Å": 0.14, "it_and_its_neighbours_Å": "H 0.00 0.00 -4.00; Ni -0.52 1.50 -3.82; Si 1.41 0.33 -3.10"}}], "doubts": ["Some of these results are doubtful; see the notes after them."], "notes_on_the_results": {"doubts": ["The state at 0.0 Å isn't the lowest that was found. A structure with the guest over 2.4 Å from the site lies 0.10 eV lower, in rev-vdW-DF2 on the structures' mesh, and such structures weren't sought for themselves."]}, "run_times": ["rev-vdW-DF2 single points on a crystal at several volumes in VASP, 2 runs (2 to 3 atoms): 395 to 471 s each on 16 vCPUs (AMD EPYC).", "RPBE single points on a crystal at several volumes in VASP, 2 runs (2 to 3 atoms): 23 to 51 s each on 16 vCPUs (AMD EPYC).", "BEEF-vdW single points on a crystal at several volumes in VASP, 2 runs (2 to 3 atoms): 395 to 430 s each on 16 vCPUs (AMD EPYC).", "r²SCAN+rVV10 single points on a crystal at several volumes in VASP, 2 runs (2 to 3 atoms): 172 to 367 s each on 16 vCPUs (AMD EPYC).", "a search with the learned potential PET-MAD, 5 runs (48 atoms): 31 to 76 s each on 16 vCPUs (AMD EPYC).", "rev-vdW-DF2 relaxation of a slab in VASP, with the learned potential PET-MAD choosing the steps, 12 runs (48 atoms): 254 to 439 s each on 16 vCPUs (AMD EPYC, Intel Xeon).", "rev-vdW-DF2 single point on a slab in VASP, with Bader's charges by critic2, 7 runs (48 atoms): 269 to 426 s each on 16 vCPUs (AMD EPYC).", "RPBE, BEEF-vdW and r²SCAN+rVV10 single points on a slab in VASP, 5 runs (48 atoms): 1,599 to 1,741 s each on 16 vCPUs (AMD EPYC, Intel Xeon).", "rev-vdW-DF2 test for spin in VASP, 5 runs (48 atoms): 535 to 961 s each on 16 vCPUs (AMD EPYC, Intel Xeon).", "rev-vdW-DF2 relaxation of a molecule, and its single points in four functionals, in VASP (2 atoms): 132 s on 16 vCPUs (AMD EPYC)."]}